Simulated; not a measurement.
{"formula": "Y2O2Te", "space_group": "I4/mmm", "property": "point defect", "of": {"defect": "Te vacancy"}, "method": {"name": "DD-RSH-CAM supercell at one k-point, with the atoms held where r²SCAN left them after a search in PBEsol, and corrected for its size", "program": "VASP 6.6.1, with our DFT code for the band gap and the permittivities, and pydefect 0.10.1 for the correction", "known_error": "Seven anion vacancies' levels were 0.2 eV from measured ones on average."}, "notes": ["Charges from +2 to 0 were calculated, in a supercell of 60 atoms whose images lie 11.1 Å apart. There, at one mean-value k-point, away from Γ, VASP relaxed five defect structures with PBEsol, and then, with r²SCAN, the best at each charge that the defect held. A relaxation stops, often at its first step in the second functional, once it is predicted to gain under 4 meV more in the first or 8 meV in the second, and that gain is counted. One that runs out of steps may have up to 50 meV left. The size correction (after Kumagai and Oba) uses a static permittivity of 14 to 28 by axis.", "The remaining notes are on the crystal's structure and ground state.", "The gap in r²SCAN is typically 20 to 30% too narrow, by our tests."], "caution": "Some of these results are doubtful; see the notes after them.", "structure": {"cell": {"a": 3.924, "c": 12.464}, "sites": [["Y", "4e", 0, 0, 0.3367], ["O", "4d", 0, 0.5, 0.25], ["Te", "2a", 0, 0, 0]], "relaxed_in": "r²SCAN", "starting_structure": "a calculated one from the Materials Project"}, "values": {"host_band_gap_eV": 1.93, "stable_charges": [2, 1, 0], "further_charges_may_be_stable": true, "transition_levels": [{"charges": "+2/+1", "above_valence_band_eV": 1.74, "below_conduction_band_eV": 0.19, "kind": "shallow donor"}, {"charges": "+1/0", "above_valence_band_eV": 1.88, "below_conduction_band_eV": 0.05, "kind": "shallow donor"}]}, "ground_state": {"method": "r²SCAN", "program": "our DFT code", "energy_above_hull_meV_per_atom": 0, "magnetic_order": "none"}, "notes_on_the_results": {"notes": ["VASP then ran DD-RSH-CAM on two of the defect's structures and on the perfect cell, with the atoms held. Those are the states that were stable in r²SCAN or might become so, and the hybrid hasn't tested any other charge. The valence-band top is the perfect cell's highest level, moved by r²SCAN's step from its k-point to the true top, and the gap of 1.9 eV is DD-RSH-CAM's by our DFT code. These values leave out spin–orbit coupling, which narrows the ground state's gap by 0.02 eV. DD-RSH-CAM's share of exact exchange falls from 100% at short range to 16% at long range, which is the inverse of the crystal's electronic permittivity, and is half way between at 0.4 Å.", "As the Fermi level rises through the gap, the defect's charge goes from +2 to +1, then 0. (+2/+1) is shallow: no deeper state of its electron was found, and a hydrogen-like model with a calculated band mass of 1.7 free-electron masses binds it by roughly 0.19 eV. (+1/0) is shallow: no deeper state of its electron was found, and a hydrogen-like model with a calculated band mass of 1.7 free-electron masses binds it by roughly 0.047 eV. No negative state was found to be stable in the gap.", "Counting from the valence-band top, the study from r²SCAN's energies, in HSE06's gap of 1.7 eV, has (+2/+1) shallow, about 0.19 eV from the conduction-band bottom by a hydrogen-like model; (+1/0) shallow, about 0.047 eV from the conduction-band bottom by a hydrogen-like model.", "At a charge of +2, its 10 nearest Y (at first 3.44 to 4.20 Å away) move about 0.05 Å outwards, its 8 nearest O (at first 3.68 Å away) move by under 0.05 Å on average, and its 4 nearest Te (at first 3.92 Å away) move about 0.45 Å inwards.", "In DD-RSH-CAM some of the charge is in a band at a charge of +1, so that state is left out.", "No run was made at a negative charge, since the search stops where PBEsol shows no level of the defect's own for more electrons, so such a state isn't ruled out.", "These further numbers aren't settled. A state at a charge of +1 isn't counted, since some of the charge is in a band. If it is counted, then by DD-RSH-CAM's own states, at +2 and +1, (+2/+1) lies 0.03 eV inside the conduction band. The energy of so spread an electron depends on the cell. At its one k-point, the perfect crystal's lowest empty level lies 0.25 eV above the conduction-band bottom, and the electron gains up to 0.27 eV by exchange with itself.", "A shallow level's depth isn't the hybrid's own, since the model takes its mass and permittivity from the study in r²SCAN. In our tests on nine oxides of Zn, Cd or main-group metals, DD-RSH-CAM's gap was always wider than the measured one, by 0.7 eV on average. So this gap may be too wide, and levels may lie nearer one edge or both than is given."]}, "run_times": {"this_property": ["Our DFT code, r²SCAN DFPT permittivity and Born charges with their ground state (5 atoms, 147 k-points, further k-points of its own for the field's response): 15 s on 4 vCPUs (AMD EPYC 9R45).", "Our DFT code, RPA@r²SCAN dielectric matrix at one q-point with its ground state (5 atoms, 9 k-points, 861 empty bands, 150 eV screening cutoff): 13 s on 4 vCPUs (AMD EPYC).", "Our DFT code, DD-RSH-CAM single point (5 atoms, 147 k-points): 4.5 min on 16 vCPUs (AMD EPYC).", "Our DFT code, DD-RSH-CAM's screened stand-in single point with band energies (5 atoms, 147 k-points, bands at 4 k-points): 9.0 min on 16 vCPUs (AMD EPYC).", "Our DFT code, r²SCAN single point (5 atoms, 100 k-points): 4 s on 4 vCPUs (AMD EPYC).", "Our DFT code, HSE06 single point with band energies (5 atoms, 147 k-points, bands at 4 k-points): 6.1 min on 16 vCPUs (AMD EPYC).", "Our DFT code, r²SCAN single point with band energies (5 atoms, 243 k-points, bands at 4 k-points): 5 s on 4 vCPUs (AMD EPYC).", "Our DFT code, r²SCAN DFPT Γ-point phonons, permittivity and Born charges with their ground state (5 atoms, 147 k-points, further k-points of its own for the field's response): 34 s on 4 vCPUs (AMD EPYC).", "pydefect, finite-size charge corrections, 6 runs: 2 to 8 s each on 4 vCPUs, summing to 21 s.", "Its runs, timed or not, include those on the perfect crystal, and the semilocal search for the defect's structures."]}}